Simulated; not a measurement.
{"formula": "LaAuGe", "space_group": "P6_3mc", "property": "surface energy and work function", "of": {"face": "(1 0 -1 2)", "terminations": ["Au, with Ge at 0.18 Å and 2 La at 0.53 Å beneath it as cut", "Ge, with Au at 0.18 Å and 2 La at 0.59 Å beneath it as cut"]}, "method": {"name": "r²SCAN on a slab", "program": "dft", "known_error": "In our r²SCAN tests, work functions were 0.2 eV too low on average and up to 0.7 (37 faces of 16 crystals), and five elements' mean surface energies within 21% of measurement; compounds' are untested."}, "notes": ["The surface stress is rough: in our test on one face of a metal, it went from 0.8 to 1.9 N/m with the mesh and the thickness.", "The cut breaks 11.8 La–Au (3.25 to 3.37 Å), 11.8 La–Ge (3.21 to 3.42 Å) and 3.9 Au–Ge (2.60 Å) bonds per nm², for the two new faces together.", "The slab's two sides differ, so its energy and stress are their means, and any pair of numbers is in the order of the terminations.", "The slab is bare and stoichiometric. A learned potential (PET-OMat) chose its cut and starting positions, from which r²SCAN relaxed it, with its middle held. A reconstruction may have been missed, and no other thickness was tried.", "The values leave out spin–orbit coupling."], "values": {"mean_surface_energy_J_per_m2": 0.99, "work_function_eV": [3.33, 3.66], "mean_tensile_surface_stress_averaged_over_directions_N_per_m": 0.7, "outer_atoms_move_out_from_slab_middle_A": [{"Au": -0.26}, {"Ge": -0.27}]}, "structure": {"cell": {"a": 4.484, "c": 8.246}, "sites": [["La", "2a", 0, 0, 0], ["Au", "2b", "1/3", "2/3", 0.2392], ["Ge", "2b", "1/3", "2/3", 0.7705]], "relaxed_in": "r²SCAN", "starting_structure": "a measured one from the Crystallography Open Database", "slab": {"atoms": 30, "thickness_A": 14.1, "surface_cell": {"a": 4.48, "b": 11.33, "gamma": 90.0}}}, "ground_state": {"method": "r²SCAN", "program": "dft", "energy_above_hull_meV_per_atom": 0, "magnetic_order": "none"}, "notes_on_the_results": {"notes": ["Another cut of this face gives 1.06 J/m², as the mean of its two sides."]}, "run_times": {"this_property": ["The learned potential PET-OMat, first guess at the structure, which DFT may not use (6 atoms): 7 s on 4 vCPUs (Intel Xeon).", "The learned potential PET-OMat, screening and relaxations of candidate slabs, 3 runs (at most 112 atoms): from 24 s (1 face) to 4.3 min (13 faces) on 16 vCPUs (AMD EPYC), summing to 5.7 min.", "r²SCAN relaxation in a fixed cell (30 atoms, 36 k-points, cell with vacuum, 8 steps): 7 s on one H100 GPU.", "r²SCAN relaxation in a fixed cell, 5 runs (cell with vacuum): from 22 s (12 atoms, 81 k-points, 4 steps) to 9.6 min (60 atoms, 20 k-points, 10 steps) on 16 vCPUs, summing to 14 min.", "r²SCAN single point, 5 runs: from 39 s (6 atoms, 1,352 k-points) to 7.8 min (30 atoms, 65 k-points, cell with vacuum) on 4 vCPUs (Intel Xeon), summing to 15 min.", "r²SCAN single point, 5 runs: from 54 s (12 atoms, 728 k-points) to 2.9 min (60 atoms, 35 k-points, cell with vacuum) on 16 vCPUs, summing to 7.8 min.", "r²SCAN single point (12 atoms, 805 k-points): 6 s on one H100 GPU.", "Together these used 8.5 vCPU-hours and 14 s of an H100.", "These runs were for 6 cuts of its faces together."]}}